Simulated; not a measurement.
{"formula": "Tb6IrBr10", "space_group": "P-1", "property": "surface energy and work function", "of": {"face": "(2 0 1)", "termination": "TbBr3 (out of Tb6IrBr10), with Tb5IrBr7 (out of Tb6IrBr10) at 2.89 Å and Tb6IrBr10 at 5.79 Å beneath it as cut"}, "method": {"name": "r²SCAN+rVV10 on a slab", "program": "our DFT code", "known_error": "In our r²SCAN tests on four faces of Fe and Ni, work functions were 0.25 to 1.0 eV too low, and Fe's mean surface energy matched measurement; other magnets' are untested."}, "notes": ["The slab was started in the crystal's magnetic order, and no other was tried at the face.", "The surface stress is rough: in our test on one face of a metal, it went from 0.8 to 1.9 N/m with the mesh and the thickness.", "The cut isn't flat, but goes round some atoms.", "The cut breaks 7.7 Tb–Br (2.99 to 3.02 Å) bonds per nm², for the two new faces together.", "The slab is bare and stoichiometric. A learned potential (PET-OMat) chose its cut and starting positions, from which r²SCAN+rVV10 relaxed it, with its middle held. A reconstruction may have been missed, and no other thickness was tried.", "The values leave out spin–orbit coupling.", "The remaining notes are on the crystal's structure and ground state.", "Tb is calculated as trivalent, with its 4f electrons held in the core, so their moment and levels are left out. Its PAW file is pslibrary's, regenerated with an added f projector that was set by agreement with VASP.", "The ground state's values with spin–orbit coupling are our DFT code's without it, plus the changes that VASP finds in r²SCAN, since our DFT code can't add it with our PAW files that hold 4f electrons in the core.", "r²SCAN+rVV10 can choose the wrong magnetic order, or give one to a crystal that really has none."], "caution": "The crystal's structure or ground state is in some doubt; see the notes after the results.", "structure": {"cell": {"a": 7.26, "b": 9.02, "c": 9.124, "alpha": 108.94, "beta": 97.29, "gamma": 106.22}, "sites": [["Tb", "2i", 0.0259, 0.7, 0.9069], ["Tb", "2i", 0.1251, 0.0439, 0.7456], ["Tb", "2i", 0.3753, 0.144, 0.1849], ["Ir", "1a", 0, 0, 0], ["Br", "2i", 0.0902, 0.3714, 0.8217], ["Br", "2i", 0.1968, 0.7292, 0.6386], ["Br", "2i", 0.2676, 0.088, 0.4637], ["Br", "2i", 0.3681, 0.4695, 0.2784], ["Br", "2i", 0.4483, 0.8172, 0.0871]], "relaxed_in": "r²SCAN+rVV10", "starting_structure": "a calculated one from the Materials Project", "slab": {"atoms": 68, "thickness_A": 11.6, "surface_cell": {"a": 9.02, "b": 20.48, "gamma": 101.0}}}, "values": {"surface_energy_J_per_m2": 0.4, "work_function_eV": 3.57, "tensile_surface_stress_averaged_over_directions_N_per_m": 0.0, "outer_atoms_move_out_from_slab_middle_A": {"Tb": -0.01, "Br": 0.01}}, "ground_state": {"method": "r²SCAN+rVV10", "program": "our DFT code", "energy_above_hull_meV_per_atom": 0, "magnetic_order_without_4f_moments": "ferromagnetic", "kind_of_order_is_decided_in_this_method": false}, "notes_on_the_results": {"notes": ["The slab has a gap of 0.10 eV, at whose middle the Fermi level is taken.", "The remaining notes are on the crystal's structure and ground state.", "The magnetic order is undecided, since a rougher run with opposed spins, which are slight within the atomic spheres, ended near or below parallel spins and wasn't followed up.", "The ground state's band edges weren't searched for again with spin–orbit coupling, so its gap with that may be too wide.", "In r²SCAN+rVV10, a gap as narrow as this crystal's is often half the real one, or less."]}, "run_times": {"this_property": ["The learned potential PET-OMat, first guess at the structure, which DFT may not use (17 atoms): 18 s on 4 vCPUs (Intel Xeon).", "The learned potential PET-OMat, screening and relaxations of candidate slabs, 4 runs: from 61 s (at most 96 atoms, 1 face) to 4.3 min (at most 200 atoms, 5 faces) on 16 vCPUs, summing to 10 min.", "Our DFT code, r²SCAN+rVV10 relaxation in a fixed cell, 3 runs (spin-polarised, cell with vacuum): from 2.3 min (34 atoms, 20 k-points, 5 steps) to 11 min (68 atoms, 9 k-points, 9 steps) on 16 vCPUs (AMD EPYC), summing to 22 min.", "Our DFT code, r²SCAN+rVV10 single point, 6 runs (spin-polarised): from 1.8 min (17 atoms, 384 k-points) to 8.9 min (68 atoms, 18 k-points, cell with vacuum) on 16 vCPUs (AMD EPYC), summing to 30 min.", "Our DFT code, r²SCAN+rVV10 single point with band energies, 3 runs (spin-polarised, cell with vacuum): from 4.2 min (34 atoms, 48 k-points, bands at 17 k-points) to 13 min (68 atoms, 20 k-points, bands at 14 k-points) on 16 vCPUs (AMD EPYC), summing to 26 min.", "Together these used 24 vCPU-hours.", "These runs were for 3 cuts of its faces together."]}}